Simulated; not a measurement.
{"formula": "CuAl3", "space_group": "P4_2/n", "property": "optical response and colour of a metal", "method": {"name": "r²SCAN", "program": "dft", "known_error": "In our tests on 21 metals, its reflectance near 633 nm missed the measured one by 4 percentage points in the median, but by 19 to 28 in copper, TiN and AuAl₂, and in an earlier test by 38 in VN."}, "notes": ["The spectrum is that of independent particles, without local fields or spin–orbit coupling. The free electrons' damping isn't calculated, but taken as 0.1 eV. The transitions between bands are smeared by 0.1 eV, and their lifetimes, which would smooth peaks and dips, are left out.", "A reflectance is a flat surface's at normal incidence, and the colour is that of its mirror reflection in daylight. They and ε are means over polarisations. The film is free-standing and has that mean ε, and the sunlight is AM1.5G. The sphere is far smaller than the wavelength, and a value for a range is a mean over photon energy. The dip is the lowest clear local minimum from 390 to 750 nm, and its place is only rough.", "r²SCAN puts the filled d bands of Cu too high, so any transitions from them begin too low, in a true metal by some tenths of an eV.", "The lowest plasmon is taken as the first energy at which ε₁ rises through zero with an ε₂ under 2, or under 5 if that zero is sharp. The strongest peak of energy loss can lie far higher. Over 8 eV ε₁ often grazes zero, so the plasmon can be many eV wide, and another zero could have counted. Its energy hasn't been tested against measurement."], "values": {"unscreened_plasma_energy_of_free_electrons_eV": 6.01, "least_unscreened_plasma_energy_over_polarisations_eV": 5.41, "polarisation_of_plasmon_and_onset": "across c", "lowest_plasmon_eV": 16.17, "interband_onset_eV": null, "reflectance_percent": {"450 nm": 82, "550 nm": 80, "633 nm": 79, "650 nm": 79}, "permittivity_at_633_nm": {"ε1": -31, "ε2": 38}, "dip_in_reflectance": {"wavelength_nm": 610, "reflectance_percent": 78}, "interband_ε2": {"0.5 eV": 179, "0.75 eV": 98, "1 eV": 75, "1.25 eV": 63, "1.5 eV": 54, "2 eV": 37, "3 eV": 12, "5 eV": 3.5}, "plasmonic_quality_−ε1/ε2_at_633_nm": 0.82, "colour_CIELAB": {"L*": 92, "a*": -1, "b*": -2, "C*": 2}, "sunlight_absorbed_by_an_opaque_piece_percent": 19, "daylight_through_a_10_nm_film_percent": 8, "width_of_hyperbolic_range_eV": 0.0, "absorption_of_a_small_sphere_in_water_um2_per_um3": {"400 to 700 nm": 5.3, "700 to 1350 nm": 1.8}, "mean_interband_ε2_from_800_to_2500_nm": 84}, "structure": {"origin_choice": 2, "cell": {"a": 9.894, "c": 4.872}, "sites": [["Cu", "8g", 0.043, 0.2039, 0.0211], ["Al", "8g", 0.0287, 0.5795, 0.7454], ["Al", "8g", 0.1099, 0.2178, 0.5306], ["Al", "8g", 0.1433, 0.6678, 0.2314]], "relaxed_in": "r²SCAN", "starting_structure": "a calculated one from the Alexandria database"}, "ground_state": {"method": "r²SCAN", "program": "dft", "energy_above_hull_meV_per_atom": 65, "magnetic_order": "none"}, "notes_on_the_results": {"notes": ["The free electrons' plasma energy is 6.01 eV (6.3 across c and 5.4 along c). The plasmon is given for light polarised across c, where the crystal conducts best. With the transitions between bands, the lowest plasmon lies at 16.17 eV, where that polarisation's ε₁ rises through zero and ε₂, with the free electrons' part, is 0.31.", "For light polarised across c, the ε₂ of the transitions between bands is already over 1 at 0.3 eV, the lowest energy that is looked at, so no onset is given. A clear window, in which it stays under 1 just above the plasmon, is looked for only where the plasmon lies under 5 eV.", "The absorption of a small sphere of it in water has no strong, clear peak between 0.5 and 5 eV, but rises to 75 μm² per μm³ by 5 eV. The sphere's plasmon needs ε₁ near −3.5 and a small ε₂."]}, "run_times": {"this_property": ["r²SCAN single point with independent-particle optics (32 atoms, 160 k-points, 80-point k-mesh for the optics, 259 bands, k·p interpolation between the k-points): 1.9 min on 16 vCPUs (Intel Xeon)."]}}